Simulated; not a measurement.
{"formula": "Cu2In2O5", "space_group": "Pna2_1", "property": "surface energy and band edges", "of": {"face": "(0 0 1)", "terminations": ["O, with In at 0.35 Å beneath it as cut", "O, with In at 0.36 Å beneath it as cut"]}, "method": {"name": "r²SCAN on a slab, with HSE06 for the band edges that are marked so", "program": "dft", "known_error": "Magnets with a gap are untested, and on ten faces of other crystals ionisation energies were on average 0.8 eV too low in r²SCAN and 0.4 eV off in HSE06, and up to 1.7 and 1.1 too low."}, "notes": ["The slab was started in the crystal's magnetic order, and no other was tried at the face.", "The moments are sizes, for each element's outermost atoms, however deep those lie. Each is within a sphere whose radius is about 0.4 of its atom's shortest bond, so a change in that bond at the face changes the value by that alone.", "The cut breaks 11.5 In–O (2.13 to 2.14 Å) bonds per nm², for the two new faces together.", "The slab's two sides differ, so its energy and stress are their means, and any pair of numbers is in the order of the terminations.", "The slab's atoms weren't shaken in DFT, so any distortion that orders the orbitals at the face may have been missed. In our tests with a U on six faces whose ions have a choice of orbitals, shaking lowered two surface energies, by 12 and 23%.", "The slab is bare and stoichiometric. A learned potential (PET-OMat) chose its cut and starting positions, from which r²SCAN relaxed it, with its middle held. A reconstruction may have been missed.", "The remaining notes are on the crystal's structure and ground state.", "r²SCAN can choose the wrong magnetic order, or give one to a crystal that really has none."], "caution": "The crystal's structure or ground state is in some doubt; see the notes after the results.", "structure": {"cell": {"a": 10.577, "b": 3.296, "c": 12.3}, "sites": [["Cu", "4a", 0.0095, 0.1627, 0], ["Cu", "4a", 0.24, 0.3471, 0.1062], ["In", "4a", 0.0384, 0.291, 0.7181], ["In", "4a", 0.2116, 0.2888, 0.3885], ["O", "4a", 0.071, 0.2112, 0.1503], ["O", "4a", 0.0775, 0.7758, 0.3594], ["O", "4a", 0.1244, 0.1897, 0.5528], ["O", "4a", 0.1724, 0.7915, 0.7467], ["O", "4a", 0.1787, 0.2955, 0.9557]], "relaxed_in": "r²SCAN", "starting_structure": "a measured one from the Crystallography Open Database", "slab": {"atoms": 72, "thickness_A": 24.6, "surface_cell": {"a": 3.3, "b": 10.58, "gamma": 90.0}}}, "values": {"mean_surface_energy_J_per_m2": 1.26, "ionisation_energy_eV": [5.49, 5.59], "electron_affinity_eV": [4.43, 4.54], "ionisation_energy_hse06_eV": [6.6, 6.72], "electron_affinity_hse06_eV": [4.14, 4.26], "mean_tensile_surface_stress_averaged_over_directions_N_per_m": 0.7, "outer_atoms_move_out_from_slab_middle_A": [{"O": 0.01}, {"O": 0.01}], "moment_within_spheres_of_topmost_atoms_μB": [{"Cu": 0.64}, {"Cu": 0.64}], "their_moment_within_spheres_in_the_crystal_μB": [{"Cu": 0.65}, {"Cu": 0.65}]}, "ground_state": {"method": "r²SCAN", "program": "dft", "energy_above_hull_meV_per_atom": 25, "magnetic_order": "antiferromagnetic"}, "notes_on_the_results": {"notes": ["The remaining notes are on the crystal's structure and ground state.", "Without a U, the gap in r²SCAN of a compound with moments on an open d shell can be several times too narrow."]}, "run_times": {"this_property": ["The learned potential PET-OMat, first guess at the structure, which DFT may not use (36 atoms): 10 s on 4 vCPUs (AMD EPYC).", "The learned potential PET-OMat, screening and relaxations of candidate slabs, 4 runs: from 1.7 min (at most 96 atoms, 1 face) to 8.2 min (at most 191 atoms, 8 faces) on 16 vCPUs, summing to 16 min.", "r²SCAN relaxation in a fixed cell, 6 runs (spin-polarised, cell with vacuum): from 32 s (36 atoms, 10 k-points, 4 steps) to 11 min (216 atoms, 4 k-points, 8 steps) on 16 vCPUs (AMD EPYC), summing to 23 min.", "r²SCAN single point, 14 runs (spin-polarised): from 24 s (36 atoms, 10 k-points, cell with vacuum) to 14 min (216 atoms, 9 k-points, cell with vacuum) on 16 vCPUs (AMD EPYC), summing to 34 min.", "r²SCAN single point with band energies, 4 runs (spin-polarised): from 22 s (36 atoms, 24 k-points, bands at 1 k-point) to 26 min (216 atoms, 9 k-points, bands at 14 k-points, cell with vacuum) on 16 vCPUs (AMD EPYC), summing to 35 min.", "HSE06 single point with band energies (36 atoms, 24 k-points, bands at 2 k-points, spin-polarised): 81 s on 32 vCPUs (AMD EPYC).", "HSE06 single point, out of memory (144 atoms, 4 k-points, spin-polarised, cell with vacuum): 78 s on 16 vCPUs (AMD EPYC).", "HSE06 single point, 2 runs (36 atoms, 10 k-points, spin-polarised, cell with vacuum): 28 to 35 min each on 16 vCPUs (AMD EPYC).", "Together these used 47 vCPU-hours.", "These runs were for 3 cuts of its faces together."]}}